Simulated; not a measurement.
{"formula": "Np2N3", "space_group": "Ia-3", "property": "plasma frequency and Fermi velocity", "method": {"name": "r²SCAN", "program": "The DFT code and BoltzTraP2 26.3.1", "known_error": "In our tests on 28 metals, its plasma frequencies missed the measured ones by 13% in the median and were mostly too high, most of all in the magnets Fe and FeSn, at 1.7 and 2.6 times the measured."}, "notes": ["BoltzTraP2 interpolated the bands from 57 irreducible k-points. The sums over the Fermi surface are at 300 K, without spin–orbit coupling. The plasma frequency is Drude's, unscreened. All electrons are taken to have one mean free path λ, which isn't calculated. Correlations that make electrons heavier are left out.", "In reality an actinide's 5f bands are much changed by spin–orbit coupling and by correlation, which are left out, so these figures are only a rough guide wherever those bands reach the Fermi level.", "These are the figures of the magnetic order that is given, and can change much with that order.", "The remaining notes are on the crystal's structure and ground state.", "A partly filled 5f shell has several states in r²SCAN, and a calculation can end in one that is up to 0.1 eV per atom above the lowest, with another gap and another ranking of the magnetic orders. In our tests, r²SCAN's volumes for metals with moments on uranium, plutonium or americium ran from 6% too small to 15% too large.", "The ground state's moments on neptunium are the spins alone, without the orbital moments that spin–orbit coupling brings. The real moments on neptunium, and their order, may be quite different, and in many such metals they vanish.", "DFT can miss strong correlation in the 5f bands of neptunium, so the real states at the Fermi level may be quite different.", "r²SCAN can give a metal moments that are too large, or that the real one lacks, and can choose the wrong order."], "values": {"plasma_frequency_eV": 0.57, "rms_fermi_velocity_1e5_m_per_s": 0.85, "resistivity_times_mean_free_path_1e-16_ohm_m2": 140, "spin_polarisation_of_current_percent": 100}, "structure": {"cell": {"a": 10.697}, "sites": [["Np", "8a", 0, 0, 0], ["Np", "24d", 0.2773, 0, 0.25], ["N", "48e", 0.0993, 0.1312, 0.6323]], "relaxed_in": "r²SCAN", "starting_structure": "a measured one from the Crystallography Open Database"}, "ground_state": {"method": "r²SCAN", "program": "dft", "energy_above_hull_meV_per_atom": 0, "magnetic_order": "ferromagnetic"}, "notes_on_the_results": {"notes": ["The mean plasma frequency is 0.57 eV for the majority spin and 0.00 eV for the minority spin, which add in squares. In these sums the two spins have 0.27 and 0.00 states per eV and atom. With one relaxation time, the current's spin polarisation is 100%, in favour of the majority spin.", "The remaining notes are on the crystal's structure and ground state.", "Spin–orbit coupling takes the ground state's density of states at the Fermi level from 0.31 to 0.38 per eV per atom."]}, "run_times": {"this_property": ["r²SCAN single point with band energies, 7 runs (40 atoms, 256 k-points, spin-polarised): from 5.3 min (bands at 11 k-points) to 23 min (bands at 160 k-points) on 16 vCPUs (AMD EPYC), summing to 99 min.", "BoltzTraP2, band interpolation and Boltzmann transport, 3 runs (40 atoms): from 5 s (21 bands, 24 irreducible k-points) to 6 s (21 bands, 11 irreducible k-points) on 4 vCPUs (AMD EPYC), summing to 16 s.", "Together these used 26 vCPU-hours."]}}